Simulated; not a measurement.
{"formula": "Y3GaO", "space_group": "Cmcm", "property": "phonon-limited electrical resistivity", "method": {"name": "An attempt at harmonic phonons and their coupling to each spin's electrons by linear response in PBEsol, without spin–orbit coupling", "program": "dft", "known_error": "It leaves out magnons and disorder of the spins, and in our tests it gave 0.24 to 0.79 times the measured resistivities of seven magnets that are ordered at 300 K, and Fe's current a polarisation of 21%, against 77% measured in a film (arXiv:2412.20531)."}, "notes": ["It's in PBEsol since we don't run r²SCAN's linear response on magnets."], "caution": "The crystal's structure or ground state is in some doubt; see the notes after the results.", "structure": {"cell": {"a": 3.669, "b": 12.217, "c": 9.404}, "sites": [["Y", "4c", 0, 0.0533, 0.25], ["Y", "8f", 0, 0.3714, 0.0498], ["Ga", "4c", 0, 0.7472, 0.25], ["O", "4a", 0, 0, 0]], "relaxed_in": "r²SCAN", "starting_structure": "a calculated one from the Alexandria database"}, "values": {"resistivity_300K_microohm_cm": null}, "ground_state": {"method": "r²SCAN", "program": "dft", "energy_above_hull_meV_per_atom": 36, "magnetic_order": "antiferromagnetic"}, "notes_on_the_results": {"notes": ["No value is given. PBEsol loses its moments, so the response would be of another state than the ground state's. Either state may be the real one.", "The remaining notes are on the crystal's structure and ground state.", "Only some starts reach its moments, and DFT often gives such a metal moments that the real one lacks, so this one's may not be real."]}, "run_times": {"this_property": ["PBEsol single point (20 atoms, 20 k-points, spin-polarised): 10 s on 4 vCPUs (Intel Xeon 6975P-C).", "PBEsol relaxation (20 atoms, 96 k-points, 5 steps): 22 s on 16 vCPUs (Intel Xeon).", "PBEsol single point, 2 runs (20 atoms, 216 k-points): 7 s and 46 s (spin-polarised) on 16 vCPUs.", "Together these used 21 vCPU-minutes."]}}